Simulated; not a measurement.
{"formula": "YAu2Si", "space_group": "Pnma", "property": "relaxed structure and formation energy", "method": {"name": "r²SCAN", "program": "our DFT code", "known_error": "On alloys and other crystals with few anions or none in our tests, it missed measured formation enthalpies by 0.05 eV per atom and volumes by 1.5% on average. Its competing phases and elements may have used any of our builds. Put on one zero, their energies agreed within 0.13 meV per atom in nine of ten, but about one magnetic run in fifty ended in another state."}, "notes": ["A learned potential took the relaxation's first steps, and DFT finished it. No distortion of lower symmetry was looked for, except any that an order of spins or orbitals brings, so the crystal may be unstable against one.", "The values with spin–orbit coupling rest on a further run, with no atom moved. All the others leave it out. In our tests on six compounds, our DFT code and VASP differed by 0.01 eV per atom on average in the coupling's effect on the formation energy.", "The hull is built from a list of measured and predicted phases of these elements, in the same method. Most of those were relaxed by a learned potential and then loosely by DFT, which in a few left the potential's cell as it was.", "In our tests the cohesive energies of 22 transition metals missed by 0.4 eV per atom on average, and a compound carries its elements' errors in proportion.", "The states at the Fermi level are averaged over about 0.1 eV.", "A label such as Au1 counts that element's sites, in the structure's order.", "The formation energy is relative to hcp Y (ferromagnetic in r²SCAN, unlike the real metal; the moments lower that metal by about 40 meV per Y atom), fcc Au and diamond Si."], "caution": "Some of these results are doubtful; see the notes after them.", "structure": {"cell": {"a": 6.782, "b": 4.393, "c": 10.214}, "sites": [["Y", "4c", 0.2352, 0.25, 0.1616], ["Au", "4c", 0.3041, 0.25, 0.4561], ["Au", "4c", 0.4585, 0.25, 0.877], ["Si", "4c", 0.0807, 0.25, 0.855]], "relaxed_in": "r²SCAN", "before_relaxation": {"source": "a guess, made by putting other elements into another crystal's structure, and relaxing or resizing it with learned potentials", "space_group": "Pnma", "cell": {"a": 6.815, "b": 4.365, "c": 10.203}, "sites": [["Y", "4c", 0.2348, 0.25, 0.1657], ["Au", "4c", 0.3092, 0.25, 0.4608], ["Au", "4c", 0.4579, 0.25, 0.8825], ["Si", "4c", 0.0782, 0.25, 0.8515]]}}, "values": {"formation_energy_eV_per_atom": -0.753, "energy_above_hull_meV_per_atom": 0, "cohesive_energy_eV_per_atom": 4.66, "band_gap_eV": 0.0, "states_at_fermi_level_per_eV_per_atom": 0.3, "unenhanced_sommerfeld_coefficient_mJ_per_K2_per_mol_of_atoms": 0.71, "density_g_per_cm3": 11.15, "volume_Å3_per_atom": 19.02, "magnetic_order": "none", "formation_energy_with_spin_orbit_eV_per_atom": -0.783, "band_gap_with_spin_orbit_eV": 0.0, "states_at_fermi_level_with_spin_orbit_per_eV_per_atom": 0.3, "dimensions_of_bonding": 3, "is_polar": false, "nearest_neighbours_Å": {"Au–Si": 2.51, "Y–Au": 3.04}, "neighbours": {"Y": "9 Au at 3.04 to 3.38 Å and 5 Si (2 at 3.07, 2 at 3.21 and 1 at 3.30 Å)", "Au1": "3 Si (2 at 2.55 and 1 at 2.69 Å), 3 Au (1 at 2.90 and 2 at 2.94 Å) and 4 Y (1 at 3.04, 2 at 3.05 and 1 at 3.16 Å)", "Au2": "2 Si at 2.51 and 2.57 Å (104° apart), 3 Au (1 at 2.90 and 2 at 2.94 Å) and 5 Y (2 at 3.05, 1 at 3.28 and 2 at 3.38 Å)", "Si": "5 Au at 2.51 to 2.69 Å and 5 Y (2 at 3.07, 2 at 3.21 and 1 at 3.30 Å)"}, "shortest_distances_of_other_pairs_Å": {"Y–Y": 3.84, "Si–Si": 3.85}, "lowest_mixture_of_other_formulas": [{"formula": "Y3Au4Si4", "space_group": "Immm", "share_of_atoms": 0.55, "formation_energy_eV_per_atom": -0.793, "structure_is_from": "OQMD"}, {"formula": "YAu3", "space_group": "Pmmn", "share_of_atoms": 0.267, "formation_energy_eV_per_atom": -0.759, "structure_is_from": "the Materials Project"}, {"formula": "Y2Au6Si3", "space_group": "P-62m", "share_of_atoms": 0.183, "formation_energy_eV_per_atom": -0.58, "structure_is_from": "Alexandria"}], "energy_above_that_mixture_meV_per_atom": -8}, "notes_on_the_results": {"notes": ["Learned potentials relaxed some other structures of this formula and put them higher, and DFT didn't calculate them, so one may still be lower. The nearest is in space group Cmcm, and is estimated to lie about 35 meV per atom higher.", "The relaxed crystal is itself among the listed phases, one built by analogy with a form of RbAu₂Si.", "No lower state came from starting with parallel spins."]}, "run_times": {"relaxation_and_ground_state": ["The learned potential PET-MAD, first guess at the structure, which DFT may not use (16 atoms): 8 s on 4 vCPUs (AMD EPYC).", "Our DFT code, r²SCAN single point, 2 runs (16 atoms): 22 s (36 k-points, spin-polarised) and 28 s (120 k-points, light settings) on 4 vCPUs (Intel Xeon).", "Our DFT code, r²SCAN single point, 3 runs (16 atoms): from 10 s to 16 s (both of those: 120 k-points, spin-polarised, light settings) on 16 vCPUs, summing to 37 s.", "Our DFT code, r²SCAN relaxation (16 atoms, 126 k-points, 6 steps): 15 s on 16 vCPUs (Intel Xeon).", "Our DFT code, r²SCAN single point with band energies (16 atoms, 168 k-points, bands at 162 k-points): 49 s on 16 vCPUs (Intel Xeon).", "Our DFT code, r²SCAN single point with density of states (16 atoms, 72 k-points, 576-point k-mesh for the density of states): 25 s on 16 vCPUs (Intel Xeon).", "Our DFT code, r²SCAN+SOC single point with density of states (16 atoms, 72 k-points, 576-point k-mesh for the density of states): 48 s on 16 vCPUs (Intel Xeon).", "Together these used 50 vCPU-minutes."]}}